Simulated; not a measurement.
{"formula": "Sc3Al2B2", "space_group": "Cmmm", "property": "relaxed structure and formation energy", "method": {"name": "r²SCAN", "program": "dft", "known_error": "On alloys and other crystals with few anions or none in our tests, it missed measured formation enthalpies by 0.05 eV per atom and volumes by 1.5% on average. Its competing phases and elements may have used any of our builds. Put on one zero, their energies agreed within 0.13 meV per atom in nine of ten, but about one magnetic run in fifty ended in another state."}, "notes": ["A learned potential took the relaxation's first steps, and DFT finished it. No distortion of lower symmetry was looked for, except any that an order of spins or orbitals brings, so the crystal may be unstable against one.", "The hull is built from a list of measured and predicted phases of these elements, in the same method. Most of those were relaxed by a learned potential and then loosely by DFT, which in a few left the potential's cell as it was.", "In our tests the cohesive energies of 22 transition metals missed by 0.4 eV per atom on average, and a compound carries its elements' errors in proportion.", "The states at the Fermi level are averaged over about 0.1 eV.", "A label such as Sc1 counts that element's sites, in the structure's order.", "The formation energy is relative to hcp Sc (ferromagnetic in r²SCAN, unlike the real metal; the moments lower that metal by about 40 meV per Sc atom), fcc Al and α-rhombohedral B.", "Our list of phases has no other structure of this formula, so none was compared."], "caution": "Some of these results are doubtful; see the notes after them.", "values": {"formation_energy_eV_per_atom": -0.635, "energy_above_hull_meV_per_atom": 25, "cohesive_energy_eV_per_atom": 5.16, "band_gap_eV": 0.0, "states_at_fermi_level_per_eV_per_atom": 0.3, "unenhanced_sommerfeld_coefficient_mJ_per_K2_per_mol_of_atoms": 0.71, "density_g_per_cm3": 3.31, "volume_Å3_per_atom": 15.1, "magnetic_order": "antiferromagnetic", "kind_of_order_is_decided_in_this_method": true, "net_moment_μB_per_formula_unit": 0.0, "dimensions_of_bonding": 3, "is_polar": false, "nearest_neighbours_Å": {"B–B": 1.81, "Al–B": 2.45, "Sc–B": 2.49, "Sc–Al": 2.89}, "neighbours": {"Sc1": "8 Al at 2.96 Å and 6 Sc (2 at 3.19, 2 at 3.31 and 2 at 3.61 Å)", "Sc2": "6 B (2 at 2.49 and 4 at 2.55 Å), 4 Al at 2.89 Å and 7 Sc at 3.02 to 3.61 Å", "Al": "1 B at 2.45 Å and 8 Sc (4 at 2.89 and 4 at 2.96 Å)", "B": "2 B at 1.81 Å (123° apart), 1 Al at 2.45 Å and 6 Sc (2 at 2.49 and 4 at 2.55 Å)"}, "shortest_distances_of_other_pairs_Å": {"Al–Al": 3.19}, "lowest_mixture_of_other_formulas": [{"formula": "ScAl", "space_group": "Pbam", "share_of_atoms": 0.571, "formation_energy_eV_per_atom": -0.479, "structure_is_from": "OQMD"}, {"formula": "ScB2", "space_group": "P6/mmm", "share_of_atoms": 0.429, "formation_energy_eV_per_atom": -0.903, "structure_is_from": "the Materials Project"}], "energy_above_that_mixture_meV_per_atom": 25}, "structure": {"cell": {"a": 3.188, "b": 18.374, "c": 3.61}, "sites": [["Sc", "2a", 0, 0, 0], ["Sc", "4i", 0, 0.1803, 0], ["Al", "4j", 0, 0.4067, 0.5], ["B", "4j", 0, 0.2734, 0.5]], "relaxed_in": "r²SCAN", "before_relaxation": {"source": "a calculated one, made by putting other elements into a structure from the Materials Project or the Crystallography Open Database and relaxing it with the learned potential PET-OMat", "space_group": "Cmmm", "cell": {"a": 3.199, "b": 18.473, "c": 3.597}, "sites": [["Sc", "2a", 0, 0, 0], ["Sc", "4i", 0, 0.1806, 0], ["Al", "4j", 0, 0.4075, 0.5], ["B", "4j", 0, 0.2731, 0.5]]}}, "notes_on_the_results": {"notes": ["Only some starts reach its moments, and DFT often gives such a metal moments that the real one lacks, so this one's may not be real."]}, "run_times": {"relaxation_and_ground_state": ["The learned potential PET-MAD, first guess at the structure, which DFT may not use (7 atoms): 15 s on 4 vCPUs (Intel Xeon).", "r²SCAN single point, 12 runs: from 4 s (7 atoms, 100 k-points, spin-polarised) to 50 s (14 atoms, 192 k-points, spin-polarised, light settings) on 4 vCPUs, summing to 3.5 min.", "r²SCAN relaxation, 2 runs: 14 s (7 atoms, 432 k-points, 6 steps) and 1.7 min (14 atoms, 400 k-points, spin-polarised, 5 steps) on 4 vCPUs (Intel Xeon).", "r²SCAN single point with band energies (14 atoms, 400 k-points, bands at 205 k-points, spin-polarised): 33 s on 4 vCPUs (AMD EPYC 9R45).", "Together these used 25 vCPU-minutes."]}}